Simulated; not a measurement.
{"film": "amorphous In–Ga–Zn oxide (In:Ga:Zn = 4:1:1)", "defect": "an oxygen vacancy", "method": "Plane-wave PAW DFT in VASP 6.6.1, with the potentials In_d, Ga_d_GW, Zn, O and H, at 450 eV, in a periodic amorphous cell of about 72 metal atoms, made self-consistent at the one k-point (¼, ¼, ¼). Each run begins with a rough one in PBEsol, which in a charged cell gives a BRMIX warning, as it starts from neutral atoms. Every run is a single point at a structure that r²SCAN relaxed in our DFT code, in a cell that a learned potential had quenched. A defect's structure is a minimum from a search about one site. It needn't be the lowest there, nor its charge the stable one. The cell has one defect for about 100 O, and a uniform background cancels any charge. Its O are matched to the perfect film's by the least movement, which also names any vacant site, and a distance from the defect is from the nearest of that site and its H. The O K edge is the absorption of X-rays by one O's 1s electron, in the dipole approximation, as the mean of three polarisations. The cell is made self-consistent, without spin, with a whole 1s electron or half of one taken from that O and from the cell, in the meta-GGA r²SCAN or LAK. With that density held, the empty levels are found at four special k-points. A line's energy is its level, plus the cost in total energy of the whole hole in the same functional, plus one constant for each method, which puts crystalline ZnO's highest peak at 537.6 eV, the median of seven published spectra, which span 1.1 eV. Lines are Gaussians, 1 eV wide at half height, and there are no vibrations or excitations of a second electron. Everything is for 528 to 548 eV. The edge is where the cross-section first reaches 0.25 Mb, the mean energy is weighted by it, and a peak is a maximum that stands out by 3% of the highest. An initial-state shift is the depth of r²SCAN's 1s level with no hole, less the mean in the perfect cell. For that, the levels of the half of the atoms that lie furthest from the defect are aligned with the perfect cell's. The O is the hydroxyl's, or at a vacancy the one within 4 Å whose level the vacancy changes most, up or down. It's compared with the O at the same site of the perfect film. A film's spectrum would be the mean over all its O. In, Ga and Zn count as bonded to O within 2.65, 2.35 and 2.5 Å, and to H within 2.45, 2.2 and 2.25, and H to O within 1.3.", "film's_making": "The film is modelled by 7 cubic, periodic and stoichiometric cells of 174 atoms, with no surface and no hydrogen of their own. A learned potential cooled each from a melt, at 10 K/ps from 1,900 to 700 K, at no pressure. 1 more of this film's cells was dropped for beginning to crystallise. r²SCAN relaxed the cells to zero pressure, though a cube keeps a shear stress of about 1 GPa, and aged them: it put a vacancy (neutral, and +2) or a proton at each O, or a hydride beside each metal atom, relaxed, undid that and relaxed again, and kept any form that was over 0.04 eV lower with no O–O or metal–metal bond. A wider search can still find lower ones. A sputtered or ALD film isn't made so, and its structure may differ.", "known_errors": "At three sites in r²SCAN with a whole hole, a 3×3×3 mesh in place of the four k-points changed the cross-section by 1% on average, and moved the edge and peaks by at most 0.1 eV, though a faint peak can come or go. No larger cell was tried, and no second code has repeated a spectrum.", "lab_check": "Six measured peaks of crystalline β-Ga₂O₃, In₂O₃ and Mg(OH)₂ were compared with our nearest ones. On the scale that we had fixed beforehand, from the highest peaks of ZnO and MgO, r²SCAN's with a whole hole were 1.0 eV off on average, or 30% of the peaks' spacing, which misses our bar of 15%. That matched different peaks of MgO, so after seeing the spectra we set the scale here on ZnO alone. On it the miss is 0.5 eV (15%) with a whole hole in either functional, which is no fresh test. Half a hole does as well on the oxides, but gives no separate first peak in the hydroxide. The heights weren't checked, and we found no measured spectrum of a film like these or of a defect.", "series": "O K edges: oxygen vacancies in amorphous In–Ga–Zn oxide (In:Ga:Zn = 4:1:1)", "cell": {"name": "cell 7, site 164, from a later search", "atoms_with_no_defect": "In48 Ga12 Zn12 O102", "side_Å": 13.24, "film's_density_g/cm³": 6.37}, "charge": "0", "metals_about_the_vacant_site_in_the_perfect_film": "In2GaZn", "atoms_within_4_Å_of_the_defect_or_described_below,_by_their_numbers_in_this_cell,_xyz_in_Å": "the vacant site: 0.00 0.00 0.00; Zn 60: 0.07 0.44 1.67; Ga 58: 1.66 -0.93 0.49; O 148: -1.95 0.77 1.02; In 37: -2.15 -1.09 -0.05; O 97: 2.32 0.51 -0.59; In 8: 1.10 2.11 -1.02; O 89: -0.99 -1.93 -1.53; O 160: 0.93 2.13 1.58; O 147: 2.04 -2.20 -0.88; O 92: -0.95 2.82 -1.05; Ga 50: -2.41 2.10 -0.22; O 103: -1.73 -2.45 1.51; O 153: -3.05 0.84 -1.46; O 128: -0.94 0.08 3.39; Zn 69: 0.50 -3.25 -1.34; O 78: 3.23 -1.20 1.46; O 127: 1.53 -0.79 -3.44; In 28: 3.18 -0.62 -2.20; O 144: 1.22 2.03 -3.13; Ga 59: -2.62 0.67 2.86; Ga 49: -1.52 -1.64 -3.25; In 13: -0.79 -2.02 3.36", "about_this_form": ["In r²SCAN this form's highest filled level lies 0.3 to 0.7 eV under the conduction edge. ", "The perfect film here is a lower form of the cell, to which the search for this defect led."], "O": "atom 148", "is": "the most changed O within 4 Å", "neighbours_(and_how_many_O_each_metal_has)": "Ga at 1.88 Å (4 O), Ga at 1.96 Å (4 O), Zn at 2.15 Å (3 O), In at 2.16 Å (5 O)", "from_the_defect_Å": 2.33, "in_the_perfect_film": "Ga at 1.86 Å (4 O), Ga at 1.95 Å (4 O), Zn at 2.05 Å (4 O), In at 2.26 Å (6 O)", "moved_from_there_Å": 0.36, "initial-state_shift_in_r²SCAN_eV": 1.1, "of_which_the_change_from_the_perfect_film_eV": 0.58, "absorption_in_the_perfect_film": {"cross-section_in_Mb_at_every_0.5_eV_from_528_eV": {"r²SCAN, whole hole": "0.00 0.00 0.00 0.00 0.00 0.00 0.01 0.02 0.08 0.19 0.32 0.56 0.90 1.13 1.02 0.85 0.77 0.67 0.67 0.74 0.81 0.97 1.23 1.20 0.91 0.67 0.55 0.48 0.43 0.39 0.37 0.38 0.36 0.31 0.28 0.27 0.27 0.26 0.28 0.30 0.29", "r²SCAN, half a hole": "0.00 0.00 0.00 0.00 0.00 0.01 0.02 0.07 0.13 0.20 0.32 0.51 0.73 0.94 1.02 0.97 0.81 0.66 0.70 0.77 0.80 1.01 1.38 1.51 1.26 1.01 0.85 0.73 0.62 0.54 0.53 0.50 0.43 0.39 0.36 0.33 0.31 0.32 0.33 0.32 0.32", "LAK, whole hole": "0.00 0.00 0.00 0.00 0.00 0.00 0.01 0.03 0.09 0.20 0.34 0.58 0.91 1.12 0.96 0.77 0.71 0.65 0.66 0.72 0.79 0.94 1.18 1.15 0.88 0.64 0.52 0.46 0.41 0.38 0.37 0.38 0.35 0.30 0.28 0.27 0.26 0.25 0.27 0.29 0.29"}, "peaks_in_eV_(and_Mb)": {"r²SCAN, whole hole": "534.6 (1.14), 539.2 (1.27)", "r²SCAN, half a hole": "535.0 (1.02), 539.4 (1.52)", "LAK, whole hole": "534.5 (1.12), 539.2 (1.21)"}, "edge_eV": {"r²SCAN, whole hole": 532.74, "r²SCAN, half a hole": 532.76, "LAK, whole hole": 532.69}, "mean_energy_eV": {"r²SCAN, whole hole": 538.79, "r²SCAN, half a hole": 539.2, "LAK, whole hole": 538.78}}, "absorption_with_the_defect": {"cross-section_in_Mb_at_every_0.5_eV_from_528_eV": {"r²SCAN, whole hole": "0.00 0.00 0.00 0.00 0.00 0.00 0.00 0.03 0.11 0.30 0.49 0.62 0.72 0.79 0.86 0.91 0.99 1.09 0.99 0.89 0.92 0.94 0.93 0.92 0.77 0.59 0.46 0.38 0.33 0.31 0.29 0.28 0.29 0.32 0.33 0.32 0.30 0.26 0.25 0.28 0.30", "r²SCAN, half a hole": "0.00 0.00 0.00 0.00 0.00 0.00 0.02 0.06 0.18 0.35 0.50 0.62 0.62 0.62 0.72 0.87 1.08 1.20 1.06 0.99 1.02 1.08 1.24 1.30 1.11 0.84 0.64 0.53 0.48 0.43 0.40 0.38 0.40 0.40 0.39 0.36 0.31 0.29 0.30 0.33 0.33", "LAK, whole hole": "0.00 0.00 0.00 0.00 0.00 0.00 0.01 0.04 0.13 0.32 0.50 0.62 0.70 0.76 0.85 0.88 0.95 1.06 0.97 0.86 0.89 0.90 0.88 0.88 0.73 0.55 0.43 0.36 0.33 0.31 0.29 0.29 0.29 0.32 0.33 0.31 0.29 0.26 0.25 0.27 0.30"}, "peaks_in_eV_(and_Mb)": {"r²SCAN, whole hole": "536.5 (1.09), 538.3 (0.95), 544.8 (0.33)", "r²SCAN, half a hole": "536.4 (1.20), 539.3 (1.31)", "LAK, whole hole": "536.5 (1.06), 538.2 (0.91), 544.8 (0.33)"}, "edge_eV": {"r²SCAN, whole hole": 532.39, "r²SCAN, half a hole": 532.2, "LAK, whole hole": 532.33}, "mean_energy_eV": {"r²SCAN, whole hole": 538.57, "r²SCAN, half a hole": 538.9, "LAK, whole hole": 538.56}}, "change_from_the_perfect_film_eV": {"edge": {"r²SCAN, whole hole": -0.35, "r²SCAN, half a hole": -0.56, "LAK, whole hole": -0.37}, "mean energy": {"r²SCAN, whole hole": -0.22, "r²SCAN, half a hole": -0.3, "LAK, whole hole": -0.22}}, "run_times": ["r²SCAN ground state, with core levels and field gradients, in VASP, 2 runs (173 to 174 atoms): 662 to 695 s each on 16 vCPUs (Intel Xeon).", "r²SCAN single point with a core hole, and its absorption at that density, in VASP, 2 runs (173 to 174 atoms): 1,528 to 1,995 s each on 16 vCPUs (Intel Xeon).", "r²SCAN single point with half a core hole, and its absorption at that density, in VASP, 2 runs (173 to 174 atoms): 1,919 to 2,258 s each on 16 vCPUs (Intel Xeon).", "LAK single point with a core hole, and its absorption at that density, in VASP, 2 runs (173 to 174 atoms): 2,825 to 2,939 s each on 16 vCPUs (Intel Xeon).", "LAK ground state, with core levels and field gradients, in VASP, 2 runs (173 to 174 atoms): 732 to 864 s each on 16 vCPUs (AMD EPYC)."]}